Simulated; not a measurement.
{"step": "cyclo[CCCH2CCCHCHCH]* → CH2CCCHCHCHCC*", "face": "IrAl(110)", "about": "Part of a network of reactions for the thermal atomic layer deposition of IrAl on itself. The slab was cut from the crystal at rev-vdW-DF2's lattice (a = 3.006 Å), and is 6.5 Å thick, with its lowest 50% of atoms held and Al and Ir outermost. In rev-vdW-DF2 it had the lowest surface energy, by only 1 to 3%, of 8 endings of 5 low-index faces that aren't polar, each in its smallest cell, at chemical potentials midway between those of the film's equilibria with its two neighbouring solids. In rev-vdW-DF2's tests of this slab with Cl, CO and an adatom, a finer k-mesh than the energies' moved an energy of adsorption by up to 0.04 eV (2.2%), a wider cell (where the site was the same) by 0.02 eV (1.0%), and more held layers by 0.08 eV (4.1%), where the percentages are of those energies' mean size.", "method": "Plane-wave PAW DFT in our DFT code. rev-vdW-DF2 made the structures and vibrations, from starts that learned potentials proposed, and r²SCAN+rVV10, optB88-vdW and RPBE are single points on those structures. optB88-vdW is close kin to rev-vdW-DF2, so their agreement shows little, and RPBE has no dispersion, so it binds large fragments too weakly. A star marks what is adsorbed. Each fragment is alone in its cell on a clean face, where a film that grows is crowded and rough. Energies are electronic, with no zero-point energy unless they say so. The slab is Al32Ir32, with its lowest 32 atoms held, in a cell of 1.02 nm² by 25 Å, with a dipole correction. Its k-mesh is 2×2 shifted for structures and 3×3 for energies, which are extrapolated from a Gaussian smearing of 0.2 eV. Each energy had a search for lower electronic states. rev-vdW-DF2's also tested for a magnet, and the other methods have spin only where it found one. Wavenumbers are with the slab held still, so by the reduced mass the stretch of a bond to one of its atoms is too low, by up to about half where that atom is much the lighter. Reactants and products are each at their lowest found, and apart, from runs that aren't among those timed here. Atoms count as bonded within 1.22 times the sum of their covalent radii plus 0.1 Å, and hollows of different stacking aren't told apart.", "search": "The learned potential PET-MAD began 18 scans and 40 guesses with the bonds half made, and refined the lowest, which it also tried at 24 other places. Another learned potential climbed from 32 copies of the lowest tops. DFT tried 2 of the lowest paths, and a lower one may exist. Moves between sites and conformers are taken to be faster than the step. One calculator jumped between all these structures, which is the likely cause of any warning on its trajectory's energy.", "known_errors": ["Against 15 barriers of small molecules on Ru, Rh, Ir and NiAl, derived from measurements (three are those of functionals that match molecular beams, one of them RPBE), the mean absolute error was 0.41 eV (46% of the mean size) in rev-vdW-DF2, 0.50 (55%) in r²SCAN+rVV10, 0.35 (39%) in optB88-vdW and 0.16 (18%) in RPBE. On average rev-vdW-DF2 put the 7 from the gas 0.56 eV (77%) too low, the 5 splittings on the surface 0.29 eV (31%) too low and the 3 recombinations 0.28 eV (22%) too high. In rev-vdW-DF2, 29 differences between them of over 0.2 eV (0.87 on average) were 58% off, and 86% had the right sign. So rev-vdW-DF2 missed our pass mark (0.2 eV and 25%, with differences under 50% off and 85% right in sign). RPBE met it. Trends between faces are barely tested. No measured case had a halogen, a precursor or a large ligand, or was on Mo or a silicide.", "A random 162 steps were searched again on PET-MAD alone, about three times as hard and from another seed. In rev-vdW-DF2 its top was over 0.1 eV lower (about 14% of a typical barrier) in 24, and that much higher in 11. Only 10 of the lower ones were converged saddles that lead to the products, and those were at most 0.5 eV lower.", "As a test of the program alone, VASP made r²SCAN+rVV10 single points on the same structures for 1099 steps of smaller fragments without spin. Its barriers differed from our DFT code's by a mean 0.004 eV (0.6% of their mean size), and by at most 0.03."], "outcome": "The top is a saddle that was converged on DFT's forces, with a negative curvature along its mode. DFT relaxations from its two sides gave the structures before and after it. Those could stop at 0.05 eV/Å, so either may be a shelf and no true minimum.", "top_above_the_reactants_eV": {"rev-vdW-DF2": 1.1, "r²SCAN+rVV10": 1.15, "optB88-vdW": 1.02, "RPBE": 1.05, "range": "0.13 eV, 12% of their mean size (0.13 eV without RPBE)"}, "reaction_energy_eV": {"rev-vdW-DF2": 0.15, "r²SCAN+rVV10": 0.03, "optB88-vdW": 0.14, "RPBE": 0.03, "range": "0.12 eV, of values near zero (0.12 eV without RPBE)", "signs": "too near zero to tell"}, "rates": {"about": "By transition-state theory, at kT/h over the highest in free energy of the top and the two sides, with no tunnelling, diffusion or count of equivalent paths. Where two fragments meet, a constant is per site, and is to be multiplied by both coverages. The adsorbate's atoms vibrate harmonically on a rigid slab, with imaginary modes and those under 50 cm⁻¹ raised to that, which understates the entropy of what is loosely bound.", "°C": [200, 300, 400], "forward": {"rev-vdW-DF2_zero_point_change_to_the_top_eV": -0.1, "rev-vdW-DF2_prefactor_over_the_top_at_300_°C_per_s": "1.6e+13", "log10_rate_constant_per_s": {"rev-vdW-DF2": [2.5, 4.4, 5.8], "r²SCAN+rVV10": [1.9, 4.0, 5.4], "optB88-vdW": [3.3, 5.1, 6.4], "RPBE": [2.9, 4.8, 6.2], "range": [1.4, 1.1, 1.0], "range_without_RPBE": [1.4, 1.1, 1.0]}}, "backward": {"rev-vdW-DF2_zero_point_change_to_the_top_eV": -0.03, "rev-vdW-DF2_prefactor_over_the_top_at_300_°C_per_s": "6.6e+12", "log10_rate_constant_per_s": {"rev-vdW-DF2": [3.1, 4.8, 6.0], "r²SCAN+rVV10": [1.2, 3.3, 4.7], "optB88-vdW": [3.8, 5.4, 6.5], "RPBE": [2.3, 4.1, 5.4], "range": [2.6, 2.1, 1.8], "range_without_RPBE": [2.6, 2.1, 1.8]}}}, "in_rev-vdW-DF2": {"apart": {"cyclo[CCCH2CCCHCHCH]*": "C to 2 Al and 1 Ir (×3); C to 1 Al and 1 Ir; C to 1 Ir", "CH2CCCHCHCHCC*": "C to 2 Al and 1 Ir (×4); C to 1 Ir (×2)"}, "along_the_path": {"before": {"eV_against_the_top_on_the_structures_mesh": -1.09, "parting_C2–C3_Å": 1.55, "bonded": "C to 2 Al and 1 Ir (×2); C to 1 Al and 1 Ir (×2); C to 1 Ir"}, "top": {"eV_against_the_top_on_the_structures_mesh": 0.0, "parting_C2–C3_Å": 2.58, "bonded": "C to 2 Al and 1 Ir (×4); C to 1 Ir"}, "after": {"eV_against_the_top_on_the_structures_mesh": -0.03, "parting_C2–C3_Å": 3.06, "bonded": "C to 2 Al and 1 Ir (×4); C to 1 Ir"}}, "at_the_top": {"bonds_to_the_slab_Å": {"C1–Ir(s)": [2.21], "C1–Al(s)": [2.25, 2.37], "C2–Ir(s)": [1.97], "C2–Al(s)": [2.19, 2.3], "C6–Ir(s)": [2.12], "C6–Al(s)": [2.25, 2.54], "C7–Al(s)": [2.08, 2.36], "C7–Ir(s)": [2.17], "C8–Ir(s)": [2.35]}, "own_bonds_Å": {"C1–C2": 1.35, "C3–C6": 1.39, "C6–C7": 1.45, "C7–C8": 1.44, "C8–C10": 1.45, "C1–C12": 1.45, "C10–C12": 1.37}, "bader_charge_e": -2.08, "bader_charges_e": {"C1": -0.53, "C2": -0.57, "C3": -0.04, "C6": -0.34, "C7": -0.74, "C8": -0.06, "C10": -0.01, "C12": -0.01}, "work_function_eV": {"clean": 5.22, "with_it": 4.48}, "d_band_centre_of_the_bonded_atoms_when_clean_eV": -1.69, "largest_move_of_a_slab_atom_Å": 0.25, "wavenumbers_cm-1": "148i 119 160 216 255 270 290 306 323 352 394 446 485 512 558 591 664 690 801 807 828 856 904 906 999 1064 1186 1222 1298 1353 1373 1433 1459 1492 3021 3042 3052 3064 3145", "structure_Å": "C1 0.00 0.00 1.38; C2 1.09 -0.79 1.21; C3 2.74 0.61 2.63; H4 2.18 0.94 3.51; H5 3.44 -0.21 2.75; C6 2.71 1.35 1.46; C7 1.83 2.50 1.33; C8 0.72 2.94 2.14; H9 0.78 3.95 2.55; C10 -0.24 2.07 2.79; H11 -0.82 2.54 3.59; C12 -0.58 0.78 2.46; H13 -1.37 0.29 3.04; Al(s) 1.32 0.83 -0.24; Al(s) -0.54 -1.81 -0.05; Ir(s) -1.35 0.74 -0.21; Ir(s) 2.14 -1.70 -0.17; Al(s) 3.18 3.40 0.04; Ir(s) 3.92 0.77 -0.19; Ir(s) 0.44 3.25 -0.17"}}, "run_times": ["a search for a fragment's poses with the learned potential PET-MAD (77 atoms): 412 s on 16 vCPUs (AMD EPYC).", "a search for a step's saddles with the learned potential PET-MAD (77 atoms): 857 s on 16 vCPUs (Intel Xeon).", "rev-vdW-DF2 search for a saddle and its ends in our DFT code, with the learned potential PET-MAD choosing the steps, 2 runs (77 atoms): 246 to 303 s each on 16 vCPUs (AMD EPYC, Intel Xeon).", "rev-vdW-DF2 relaxation of a slab in our DFT code (64 atoms): 18 s on 16 vCPUs (AMD EPYC).", "rev-vdW-DF2 single point on a slab in our DFT code, with a search for lower electronic states, 3 runs (64 to 77 atoms): 13 to 327 s each on 16 vCPUs (AMD EPYC, Intel Xeon).", "r²SCAN+rVV10 single point on a slab in our DFT code, with a search for lower electronic states, 2 runs (64 to 77 atoms): 79 to 168 s each on 16 vCPUs (AMD EPYC, Intel Xeon).", "optB88-vdW single point on a slab in our DFT code, with a search for lower electronic states, 2 runs (64 to 77 atoms): 30 to 83 s each on 16 vCPUs (AMD EPYC, Intel Xeon).", "RPBE single point on a slab in our DFT code, with a search for lower electronic states, 2 runs (64 to 77 atoms): 19 to 21 s each on 16 vCPUs (AMD EPYC).", "searches for saddles and their ends with a learned potential, and not DFT (77 atoms): 17 s on one shared H100.", "rev-vdW-DF2 force constants of an adsorbate by finite differences in our DFT code, 3 runs (77 atoms): 224 to 2,313 s each on 16 vCPUs (AMD EPYC, Intel Xeon)."]}